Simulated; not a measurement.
{"formula": "Bi12TiO20", "space_group": "I23", "property": "self-trapping of a carrier as a small polaron", "of": {"carrier": "hole"}, "method": {"name": "r²SCAN supercell at one k-point, searched from several distortions in PBEsol, with the carrier's self-interaction avoided by taking its energy from an orbital of the distorted, neutral cell and its forces from a run with a twentieth of it, and corrected for the cell's size", "program": "VASP 6.6.1, with our DFT code for the permittivities, and pydefect 0.10.1 for the correction", "known_error": "In 34 cases in oxides and halides, of which only three were free holes, it agreed with measurement on whether a carrier traps itself."}, "notes": ["The values leave out spin–orbit coupling.", "The remaining notes are on the crystal's structure and ground state.", "With spin–orbit coupling a gap in r²SCAN is usually too narrow, so it needn't be nearer the real one than the gap without."], "caution": "Some of these results are doubtful; see the notes after them.", "values": {"trapping_energy_eV": null}, "structure": {"cell": {"a": 10.216}, "sites": [["Bi", "24f", 0.0159, 0.1769, 0.3189], ["Ti", "2a", 0, 0, 0], ["O", "8c", 0.1932, 0.1932, 0.1932], ["O", "8c", 0.3967, 0.3967, 0.3967], ["O", "24f", 0.0125, 0.3667, 0.7479]], "relaxed_in": "r²SCAN", "starting_structure": "a calculated one from the Materials Project"}, "ground_state": {"method": "r²SCAN", "program": "our DFT code", "energy_above_hull_meV_per_atom": 0, "magnetic_order": "none"}, "notes_on_the_results": {"notes": ["The supercell has 66 atoms, and its images lie 10.2 Å apart. In that cell, at one mean-value k-point, away from Γ, VASP relaxed six starting distortions with PBEsol, and then with r²SCAN the lowest that stayed localised. In r²SCAN, at that k-point, the undistorted cell's highest filled orbital is 75% on O and 24% on Bi, counting only what lies within spheres about the atoms. The hole's level is the energy of the highest filled orbital of the distorted, neutral cell.", "The numbers below aren't settled, and the hole may not be trapped at all, since it is spread over many atoms, and bound only by the correction for the cell's size.", "The hole traps itself, and gains 0.26 eV over a free one at the valence-band top. Its level lies 0.95 eV above that edge, and the distortion costs 0.69 eV of that.", "22% of its orbital is on one Bi, with 47% in all on four O nearby. The Bi's 5 bonds to O, of 2.09 to 2.62 Å, shorten by between 0.03 and 0.28 Å.", "These energies already include pydefect's correction for the cell's small size, mostly for the ions' polarisation beyond it. It lowers the hole's energy by 0.27 eV and deepens its level by 0.54 eV, but those parts depend on the supercell, and only the totals belong to the crystal. The correction uses a high-frequency permittivity of 5.7, and a static permittivity of 42.", "Hopping barrier: not settled, since at a hop's midpoint the carrier spreads too far for this cell to show whether it is still bound.", "The remaining notes are on the crystal's structure and ground state.", "The ground state's band edges weren't searched for again with spin–orbit coupling, so its gap with that may be too wide.", "Without spin–orbit coupling, a wide gap in r²SCAN of an oxide of Bi is typically within about 10% of the measured edge of absorption."]}, "run_times": {"this_property": ["Our DFT code, r²SCAN single point (33 atoms, 5×5×5 k-mesh): 18 s on 16 vCPUs (AMD EPYC).", "Our DFT code, r²SCAN DFPT Γ-point phonons, permittivity and Born charges with their ground state (33 atoms, 3×3×3 k-mesh, further k-points of its own for the field's response): 3.2 min on 16 vCPUs (AMD EPYC).", "pydefect, finite-size charge corrections, 8 runs: 2 to 6 s each on 4 vCPUs (AMD EPYC), summing to 37 s."]}}